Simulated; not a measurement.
{"formula": "KMgTiCl6", "space_group": "C2/c", "property": "lattice thermal conductivity", "of": {"temperature_K": 600}, "method": {"name": "the phonons' Boltzmann equation with three-phonon, four-phonon and isotope scattering but none by spins, and wave-like tunnelling between branches, on forces from r²SCAN+U+rVV10", "program": "The DFT code, phono3py 4.13 and FourPhonon 1.3, with our own scripts for the force constants", "known_error": "In our tests near 300 K, some in PBEsol, crystals that were too anharmonic for this method or had imaginary modes came out at 0.3 to 4 times the measured value."}, "notes": ["The crystal is taken as perfectly ordered, and any mixing of its elements on one kind of site, as in a solid solution, would usually lower the conductivity, and greatly if their masses differ widely.", "The forces are those of the ferromagnetic state that was calculated, at 0 K. Heat that the spins carry is left out, and so is their scattering of phonons. That scattering would lower the lattice's part, above all where the spins are disordered. In our test at 300 K, MnF₂, MnO and MnTe, and NiO and Fe₂O₃ with a U, came out at 0.7 to 1.4 times their measured conductivities, but Cr₂O₃ at 3.4 times.", "An element's sites are numbered in the order in which the structure lists them.", "Wavevectors q are in the reciprocal axes of the conventional cell. After ≡ comes the shortest equivalent one.", "The remaining notes are on the crystal's structure and ground state.", "The crystal's structure is within 0.1 Å of space group P-31c.", "In our tests on five chlorides and bromides, the gap in r²SCAN with a U was up to 1.5 eV too narrow.", "r²SCAN+U+rVV10 can choose the wrong magnetic order, or give one to a crystal that really has none.", "A U can give moments to a compound with one d electron that really has none, as it does the metal SrVO₃, and VO₂, whose ions really pair.", "With a U, an order of the d orbitals can distort a crystal far more than it really does."], "caution": "Some of these results are doubtful; see the notes after them.", "values": {"conductivity_W_per_m_K": null}, "structure": {"cell": {"a": 6.419, "b": 11.102, "c": 13.423, "beta": 90.18}, "sites": [["K", "4a", 0, 0, 0], ["Mg", "4e", 0, 0.3298, 0.25], ["Ti", "4e", 0, 0.6657, 0.25], ["Cl", "8f", 0.1297, 0.4985, 0.8536], ["Cl", "8f", 0.1789, 0.1876, 0.8539], ["Cl", "8f", 0.1903, 0.184, 0.3558]], "relaxed_in": "r²SCAN+U+rVV10 (U = 1.4 eV on Ti)", "starting_structure": "a calculated one from the Alexandria database"}, "ground_state": {"method": "r²SCAN+U+rVV10", "program": "dft", "energy_above_hull_meV_per_atom": 3, "magnetic_order": "ferromagnetic", "kind_of_order_is_decided_in_this_method": false}, "notes_on_the_results": {"notes": ["Those differ slightly, which adds to the error of any difference between the runs, and can by itself fail a check.", "The conductivity isn't settled, since in displacements as large as thermal motion's at 600 K the cubic forces are 32.4% of the harmonic ones, and we trust force constants of the lattice at rest only up to 30%. The fitted force constants give no imaginary phonon.", "Its phonons' widths are on average 14.9% of their frequencies, where we trust this perturbation theory only up to 8%. The solution itself came to 0.70 W/(m K), as a mean over directions. That and the figures below may be far off, and count as no values. In our tests, crystals that were too anharmonic mostly came out at 0.4 to 0.9 times their measured conductivities, but CuI at 4 times. The force constants were fitted to the forces in 78 randomly displaced supercells, with Born charges found by perturbation theory with PBEsol+U, on the crystal as relaxed in that, with a U of 4 eV on Ti.", "By direction, the solution came to 0.84 W/(m K) along a, 0.84 along b and 0.41 along c.", "The heat capacity is 1.53 MJ/(m³ K). In displacements as large as classical thermal motion's, the cubic forces are 32% of the harmonic ones. The strongest bonds set that figure, which says little of a loosely held atom. Over all the modes, most of which carry little heat, the phonons' widths are on average 14.9% of their frequencies. Four-phonon collisions make 29% of the scattering of those that carry the heat.", "Half of the heat is carried by phonons below 38 cm⁻¹, and nine tenths below 139, in a spectrum that reaches 386. Half is carried by free paths of over 2.2 nm, in modes that hold 1.6% of the heat capacity. Half is carried by phonons that are faster than 2.0 km/s, and half by those that live longer than 1.1 ps. These medians follow whichever modes still carry the heat, so more scattering can raise them. Those figures are of the mean over directions. In the worst one, half of the heat is carried by modes that hold 0.88% of the heat capacity, and the carriers' velocities have a median component that way of 1.0 km/s, and their lifetimes a median of 1.2 ps. In the best, those are 0.85%, 1.7 km/s and 1.2 ps.", "By frequency, in steps of 25 cm⁻¹ from zero, the shares of the heat are 25, 39, 14, 8, 3, 3, 1, 2, 1 and 1%, with 4% above 250. By branch, counted from the lowest at each wavevector, the first 6 carry 13, 19, 20, 8, 8 and 7%, and the other 48 together 25%.", "These are the 8 modes with the largest shares of the heat on this mesh of 450 wavevectors, each with its number of equivalent wavevectors, its frequency, speed and lifetime, and their joint share: branch 3 at q = (1/9, 0, 0), ×2, 27 cm⁻¹, 4.7 km/s, 6.4 ps, 3.6%; branch 3 at q = (0, 1/5, 0), ×2, 30 cm⁻¹, 4.8 km/s, 5.3 ps, 3.2%; branch 2 at q = (1/9, 0, 0), ×2, 15 cm⁻¹, 2.7 km/s, 16 ps, 2.8%; branch 2 at q = (0, 1/5, 1/5), ×4, 17 cm⁻¹, 2.9 km/s, 6.8 ps, 2.4%; branch 2 at q = (1/9, 1/5, 0), ×4, 22 cm⁻¹, 2.9 km/s, 5.1 ps, 1.8%; branch 3 at q = (0, 0, 1/5), ×2, 14 cm⁻¹, 2.7 km/s, 9.9 ps, 1.5%; branch 2 at q = (0, 0, 1/5), ×2, 11 cm⁻¹, 2.4 km/s, 13 ps, 1.4%; branch 2 at q = (0, 1/5, 0), ×2, 17 cm⁻¹, 2.8 km/s, 6.7 ps, 1.4%. The modes nearest Γ also stand for the longer waves that the mesh misses, so their shares, and those of the lowest frequencies, depend on the mesh. The four-phonon rates are sampled at random, so the lifetime and share of a mode that is scattered mostly that way can be far off.", "It would be 19% higher without four-phonon scattering, the same with one isotope of each element, and the same by relaxation times, which treat every collision as resisting the flow. Tunnelling between modes gives 57% of it, or 0.40 W/(m K), which is left out of the shares of the heat above. Our own correction for the longest sound waves, which phono3py's mesh samples poorly, gives 5% of the conductivity. In grains of 100 nm, whose walls scatter every phonon, it is 0.67 W/(m K), or 96% as much. That includes 0.40 W/(m K) of tunnelling, which was calculated again with the walls' scattering added to the modes' widths. Of the heat in those grains, tunnelling aside, half is carried below 40 cm⁻¹ and nine tenths below 146, and the lowest three branches carry 48%. With tunnelling, the conductivity within such a grain is 0.81 W/(m K) along a, 0.82 along b and 0.40 along c. Tunnelling isn't calculated again for the mean values without four-phonon scattering and with one isotope of each element, but is held at 0.40 W/(m K).", "By the fitted force constants, the lowest optical mode at Γ is 38 cm⁻¹, moving the atoms mostly along a, with 76% of its kinetic energy on Cl (27% on Cl1 and 26% on Cl3) and 16% on Ti; and the lowest mode of the waves that double the cell, at the zone-boundary point q = (1, 0, 0) ≡ (0, 1, 0), is 21 cm⁻¹, with 83% of its kinetic energy on Cl (44% on Cl2 and 30% on Cl3) and 11% on Ti. Under 40 cm⁻¹ the fit can be off by tens of cm⁻¹, and can hide a weak instability. A mode can be low because its atoms are heavy, so these shares needn't show which atom is held most loosely.", "At 600 K its phonons are strongly damped. Heat then also shifts their frequencies, which is left out, and can change the value by a third or more.", "A separate calculation of its harmonic spectrum, by frozen waves, found no imaginary mode at its own wavevectors.", "The remaining notes are on the crystal's structure and ground state.", "The crystal's relaxation began in space group P-31c with 18 atoms in the primitive cell, and didn't keep that symmetry.", "The magnetic order is undecided, since the lowest states are too close to rank with confidence."]}, "run_times": {"this_property": ["Drawing of randomly displaced supercells: 1 s on 4 vCPUs (Intel Xeon).", "r²SCAN+U+rVV10 single point, with its SCF unconverged, 7 runs (spin-polarised): from 14 min (90 atoms, 4 k-points) to 38 min (90 atoms, 6 k-points) on 16 vCPUs, summing to 3.0 h.", "r²SCAN+U+rVV10 single point, 7 runs (spin-polarised): from 27 min (72 atoms, 6 k-points) to 58 min (72 atoms, 2×2×2 k-mesh) on 32 vCPUs, summing to 4.6 h.", "r²SCAN+U+rVV10 single point, 4 runs (spin-polarised): from 22 min (72 atoms, 3 k-points) to 42 min (90 atoms, 3 k-points) on 16 vCPUs, summing to 2.2 h.", "r²SCAN+U+rVV10 single point, 71 runs (spin-polarised): from 55 s (54 atoms, 6 k-points) to 17 min (72 atoms, 2×2×2 k-mesh) on 16 vCPUs, summing to 5.0 h.", "PBEsol+U single point, 4 runs (18 atoms, spin-polarised): from 10 s to 15 s (both of those: 12 k-points, light settings) on 4 vCPUs, summing to 55 s.", "PBEsol+U search for the lowest filling of the orbitals, 2 runs (18 atoms, 9 k-points, spin-polarised, light settings): 13 to 46 s each on 4 vCPUs.", "PBEsol+U relaxation, 2 runs (18 atoms, spin-polarised): 11 s (96 k-points, 2 steps) and 27 s (24 k-points, 7 steps) on 16 vCPUs.", "PBEsol+U single point with band energies, 3 runs (18 atoms, 96 k-points, spin-polarised): from 23 s (bands at 15 k-points) to 65 s (bands at 17 k-points) on 16 vCPUs (Intel Xeon), summing to 1.9 min.", "PBEsol+U DFPT permittivity and Born charges with their ground state (18 atoms, 32 k-points, spin-polarised): 4.4 min on 16 vCPUs (Intel Xeon).", "phono3py and FourPhonon, phonon Boltzmann transport with three-phonon scattering and randomly sampled four-phonon processes, after a fit of force constants to given forces (18 atoms, 450 three-phonon q-points): 7.6 min on 16 vCPUs (AMD EPYC).", "Together these used 317 vCPU-hours."]}}